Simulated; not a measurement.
{"formula": "Nb4CuSi", "space_group": "P4/mcc", "property": "dilute substitutional solute", "of": {"solute": "Zn"}, "method": {"name": "r²SCAN supercell, relaxed in a fixed cell and corrected for its strain", "program": "dft", "known_error": "In pure non-magnetic metals, plain r²SCAN missed 22 measured heats of solution by 0.13 eV on average and up to 0.5, 32 changes of volume by 0.6 Å³ and up to 3.8, with transition metals' the worst, and 18 bindings with a vacancy by 0.07 eV and up to 0.2, and all three heats at saturation were 0.3 to 0.7 eV too high; no compound was checked."}, "notes": ["One atom of Zn took the place of one of Cu or Si or Nb in a supercell of 48 atoms that repeats every 10.1 Å, and the atoms were relaxed in the fixed cell. Each of three unlike sites was calculated."], "structure": {"cell": {"a": 6.21, "c": 5.029}, "sites": [["Nb", "8m", 0.1591, 0.3417, 0], ["Cu", "2a", 0, 0, 0.25], ["Si", "2c", 0.5, 0.5, 0.25]], "relaxed_in": "r²SCAN", "starting_structure": "a calculated one from the Materials Project"}, "values": {"replaces": "Cu", "heat_of_solution_from_its_element_eV": -0.39, "chemical_potential_of_the_replaced_atom_for_that_heat_from_its_element_eV": -0.03, "heat_of_solution_at_saturation_eV": 0.0, "change_of_volume_Å3_per_solute_atom": 2.0}, "ground_state": {"method": "r²SCAN", "program": "dft", "energy_above_hull_meV_per_atom": 52, "magnetic_order": "none"}, "notes_on_the_results": {"notes": ["Its heat of solution on Cu is −0.39 eV, counted from hcp Zn (space group P6_3/mmc), so dissolving it gives off heat. By these energies the host lies above a mixture of other phases, and so can't grow in equilibrium. The conditions that those would set stand in for its growth, with a chemical potential, counted from the element at 0 K, of −0.03 eV for Cu. The heat would be −0.14 eV on Si and 0.94 eV on Nb. At saturation the heat on Cu is 0.00 eV, with chemical potentials, counted from the elements at 0 K, of −0.39 eV for Zn and −0.03 eV for Cu, in equilibrium with elemental Nb, solid NbCu₂ (structure by analogy), solid Nb₅Si₃ from the Materials Project and solid Nb₉Zn₄Si (structure by analogy). That heat depends on how stable solid NbCu₂ and solid Nb₉Zn₄Si really are, for which only a predicted structure was used. With little or no cost even then, it may dissolve far beyond the dilute limit, or form a compound that isn't listed. The host lies 52 meV per atom above its competing phases of other formulas, and is taken as level with them for the chemical potentials, which is a convention: setting them by the host and some of those phases could move a heat by many times that much.", "With the Zn on Cu, relaxing moves the nearest atoms: 2 Cu by 0.01 Å outwards; 8 Nb by 0.03 Å outwards. The Zn stays on the site, and as nearest neighbours has 2 Cu at 2.52 Å and 8 Nb at 2.68 Å. By the cell's stress and the host's bulk modulus, each atom of Zn would swell the crystal by 2.0 Å³, or 13% of a mean atom's volume. This state has no moments, and no run started with one on the solute.", "On Si the Zn would change the volume by +1.5 Å³, and has 2 Si at 2.49 Å and 8 Nb at 2.68 Å. On Nb it would change the volume by −2.5 Å³, and has 2 Cu at 2.54 Å, 2 Si at 2.70 Å and 3 Nb at 2.84 to 2.98 Å.", "No site between the atoms was calculated. Each cell was relaxed again after the Zn had been pushed 0.3 Å off its place, so that no symmetry could hold it. That gained no more than 0.02 eV. A lower form may still have been missed. Zero-point motion and the entropy of vibrations are left out."]}, "run_times": {"this_property": ["Choice of a supercell: 2 s on 16 vCPUs (AMD EPYC).", "r²SCAN single point, 3 runs (12 atoms, 768 k-points): 13 to 15 s each on 4 vCPUs (AMD EPYC), summing to 41 s.", "r²SCAN single point, 6 runs (48 atoms): from 38 s to 3.7 min (both of those: 192 k-points) on 16 vCPUs, summing to 8.1 min.", "r²SCAN relaxation in a fixed cell, 9 runs (48 atoms, 3×3×3 k-mesh): from 12 s (3 steps) to 88 s (5 steps) on 16 vCPUs, summing to 6.0 min.", "Together these used 3.8 vCPU-hours.", "Its runs, timed or not, include those on the perfect crystal, but not any shared ones behind its elements' energies and its competing phases."]}}